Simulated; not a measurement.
{"formula": "Ta2CS2", "space_group": "R-3m", "property": "Bader charges", "method": {"name": "r²SCAN+rVV10, with Bader's analysis of the density", "program": "our DFT code", "known_error": "In our tests on over 100 crystals, our DFT code's and VASP's mean charges of an element differed by 0.01 e in the median, and by about 0.3 e at most, in perchlorates, where our DFT code's match a calculation with all the electrons."}, "notes": ["A Bader charge is not an oxidation state: in a salt it's usually smaller, and in an alloy it also counts how the atoms share the space.", "Our own script averages the atoms' charges, and gives any maximum of the density on a bond between two like atoms of a non-metal or metalloid to those atoms.", "Electrons between the atoms, as in an electride, count as an atom's unless the density has a maximum there.", "The values leave out spin–orbit coupling."], "structure": {"cell": {"a": 3.276, "c": 25.737}, "sites": [["Ta", "6c", 0, 0, 0.3792], ["C", "3a", 0, 0, 0], ["S", "6c", 0, 0, 0.2251]], "relaxed_in": "r²SCAN+rVV10", "starting_structure": "a calculated one from the Materials Project"}, "values": {"mean_charges_e": {"Ta": 1.94, "C": -2.05, "S": -0.92}, "mean_basin_volumes_Å3": {"Ta": 11.3, "C": 11.8, "S": 22.6}}, "ground_state": {"method": "r²SCAN+rVV10", "program": "our DFT code", "energy_above_hull_meV_per_atom": 15, "magnetic_order": "none"}, "notes_on_the_results": {"notes": ["The remaining notes are on the crystal's structure and ground state.", "The crystal lies 15 meV per atom above another structure of this formula, one from our own calculations in space group P3m1."]}, "run_times": {"this_property": ["Our DFT code, r²SCAN+rVV10 single point with Bader charges (5 atoms, 1,250 k-points): 15 s on 4 vCPUs (AMD EPYC)."]}}